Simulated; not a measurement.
{"formula": "C20H20Br4O8", "space_group": "P-1", "property": "relaxed structure and formation energy", "method": {"name": "r²SCAN+rVV10", "program": "dft", "known_error": "On molecular and organic crystals with hydrogen in our tests, none with a Hubbard U, it put 14 formation energies 0.1 eV per atom below their measured enthalpies, and made volumes 5% too small, on average. Its competing phases and elements may have used any of our builds. Put on one zero, their energies agreed within 0.13 meV per atom in nine of ten, but about one magnetic run in fifty ended in another state."}, "notes": ["The hull is built from a list of measured and predicted phases of these elements, in the same method. Most of those were relaxed by a learned potential and then loosely by DFT, which in a few left the potential's cell as it was.", "The formation energy leaves out zero-point energy, which matters with so much hydrogen.", "The cohesive energy is relative to free atoms, and not to free molecules.", "An organic compound can lie far above the hull and still keep, since its bonds change only over high barriers.", "The groups are judged by their atoms' distances, and leave out bonds to metals.", "A label such as C1 counts that element's sites, in the structure's order.", "The formation energy is relative to graphite, H₂ molecules, O₂ molecules and solid Br₂.", "Our list of phases has no other structure of this formula, so none was compared."], "caution": "Some of these results are doubtful; see the notes after them.", "structure": {"cell": {"a": 6.841, "b": 7.637, "c": 11.868, "alpha": 100.77, "beta": 96.62, "gamma": 106.76}, "sites": [["C", "2i", 0.0179, 0.1215, 0.1969], ["C", "2i", 0.0993, 0.2595, 0.5086], ["C", "2i", 0.1055, 0.2261, 0.8871], ["C", "2i", 0.1494, 0.6361, 0.1601], ["C", "2i", 0.1441, 0.0452, 0.8824], ["C", "2i", 0.1681, 0.2725, 0.3935], ["C", "2i", 0.3165, 0.0243, 0.9432], ["C", "2i", 0.3522, 0.8445, 0.9232], ["C", "2i", 0.3702, 0.6914, 0.2185], ["C", "2i", 0.4737, 0.1787, 0.0249], ["H", "2i", 0.0645, 0.7552, 0.4967], ["H", "2i", 0.0433, 0.5562, 0.2076], ["H", "2i", 0.133, 0.5503, 0.0727], ["H", "2i", 0.1376, 0.1506, 0.545], ["H", "2i", 0.1629, 0.4024, 0.3697], ["H", "2i", 0.237, 0.7243, 0.8638], ["H", "2i", 0.3234, 0.2611, 0.3929], ["H", "2i", 0.4151, 0.5675, 0.224], ["H", "2i", 0.476, 0.7822, 0.1766], ["H", "2i", 0.4521, 0.315, 0.0428], ["O", "2i", 0.0195, 0.114, 0.3087], ["O", "2i", 0.0968, 0.8034, 0.1513], ["O", "2i", 0.1311, 0.2483, 0.1644], ["O", "2i", 0.2336, 0.3816, 0.9181], ["Br", "2i", 0.247, 0.4958, 0.6231], ["Br", "2i", 0.4131, 0.8353, 0.3799]], "relaxed_in": "r²SCAN+rVV10", "before_relaxation": {"source": "a measured one from the Crystallography Open Database", "space_group": "P-1", "cell": {"a": 6.988, "b": 7.755, "c": 12.177, "alpha": 102.3, "beta": 97.58, "gamma": 106.28}, "sites": [["C", "2i", 0.011, 0.125, 0.1983], ["C", "2i", 0.102, 0.263, 0.5075], ["C", "2i", 0.108, 0.222, 0.8891], ["C", "2i", 0.14, 0.645, 0.1614], ["C", "2i", 0.151, 0.043, 0.8822], ["C", "2i", 0.159, 0.276, 0.3933], ["C", "2i", 0.318, 0.024, 0.9435], ["C", "2i", 0.355, 0.845, 0.9217], ["C", "2i", 0.363, 0.705, 0.2177], ["C", "2i", 0.474, 0.179, 0.026], ["H", "2i", 0.0389, 0.7502, 0.4995], ["H", "2i", 0.0594, 0.5839, 0.2077], ["H", "2i", 0.1167, 0.5621, 0.0879], ["H", "2i", 0.129, 0.1608, 0.527], ["H", "2i", 0.1571, 0.3918, 0.3778], ["H", "2i", 0.2212, 0.7225, 0.8498], ["H", "2i", 0.2937, 0.2683, 0.3932], ["H", "2i", 0.4006, 0.5958, 0.2187], ["H", "2i", 0.4407, 0.7737, 0.1748], ["H", "2i", 0.4791, 0.3323, 0.0284], ["O", "2i", 0.012, 0.1215, 0.3084], ["O", "2i", 0.0901, 0.8079, 0.1504], ["O", "2i", 0.1253, 0.2507, 0.1694], ["O", "2i", 0.2366, 0.3751, 0.917], ["Br", "2i", 0.2614, 0.4917, 0.6225], ["Br", "2i", 0.409, 0.8536, 0.3732]]}}, "values": {"formation_energy_eV_per_atom": -0.309, "energy_above_hull_meV_per_atom": 264, "cohesive_energy_eV_per_atom": 4.72, "band_gap_eV": 1.67, "gap_is_direct": true, "least_direct_gap_eV": 1.67, "density_g_per_cm3": 2.05, "volume_Å3_per_atom": 11.03, "magnetic_order": "none", "covalent_groups_of_non_metals_per_formula_unit": {"C20H20Br4O8": 1}, "dimensions_of_bonding": 0, "is_polar": false, "nearest_neighbours_Å": {"C–H": 1.08, "C–O": 1.21, "C–C": 1.35, "C–Br": 1.96}, "neighbours": {"C1 and C3": "2 O at 1.21 to 1.35 Å and 1 C at 1.47 to 1.49 Å", "C2 and C9": "2 H at 1.08 to 1.09 Å (111° apart), 1 C at 1.49 to 1.51 Å and 1 Br at 1.96 to 1.97 Å (C–C–Br 109 to 111°)", "C4 and C6": "2 H at 1.09 Å (109° apart), 1 O at 1.44 to 1.45 Å and 1 C at 1.49 to 1.51 Å (O–C–C 105 to 109°)", "C5": "3 C (1 at 1.38, 1 at 1.47 and 1 at 1.49 Å)", "C7": "3 C (1 at 1.38, 1 at 1.44 and 1 at 1.45 Å)", "C8 and C10": "1 H at 1.08 Å and 2 C at 1.35 to 1.45 Å (C–C–C 121 to 122°)", "H1, H2, H3, H4, H5, H6, H7, H8, H9 and H10": "1 C at 1.08 to 1.09 Å", "O1 and O2": "2 C at 1.34 to 1.45 Å (115 to 116° apart)", "O3 and O4": "1 C at 1.21 Å", "Br1 and Br2": "1 C at 1.96 to 1.97 Å"}, "lowest_mixture_of_other_formulas": [{"formula": "(H3O)Br·2H2O", "space_group": "Cc", "share_of_atoms": 0.423, "formation_energy_eV_per_atom": -0.978, "structure_is_from": "the Materials Project"}, {"formula": "C", "share_of_atoms": 0.385}, {"formula": "(H3O)Br", "space_group": "R3m", "share_of_atoms": 0.192, "formation_energy_eV_per_atom": -0.827, "structure_is_from": "the Materials Project"}], "energy_above_that_mixture_meV_per_atom": 264}, "measured": ["Measured at 193 K: a = 6.988 Å, b = 7.755 Å, c = 12.177 Å, α = 102.30°, β = 97.58° and γ = 106.28° (Journal of the American Chemical Society, 2004; COD 4112264). The relaxed volume is 5.3% smaller. In the measured cell, the relaxed fractional coordinates put every atom but H within 0.19 Å of its measured place, and every H within 0.30 Å. A measured place of H is often rough, above all where it was found with X-rays, which hardly see H and put it too near the atom that it is bonded to."], "notes_on_the_results": {"notes": ["DFT reaches this structure both by itself and after a learned potential has taken the relaxation's first steps. No distortion of lower symmetry was looked for, except any that an order of spins or orbitals brings, so the crystal may be unstable against one.", "Its volume ends 5% smaller than in the measured structure from which it began. The calculation leaves out thermal and zero-point expansion.", "The strongest bonds, judged by their lengths, form separate C₂₀H₂₀O₈Br₄ groups, and the shortest contact between those is H–H at 2.20 Å. Between atoms other than H it is C–O at 2.94 Å.", "No moments survive from a start with parallel spins.", "The band gap is direct, at the zone-boundary point k = (0, 0.5, −0.5). Here k is in the reciprocal axes of the conventional cell.", "In our tests on crystals of molecules, so narrow a gap in r²SCAN+rVV10 was typically 25 to 40% narrower than HSE06's, which may itself be too narrow."]}, "run_times": {"relaxation_and_ground_state": ["The learned potential PET-MAD, first guess at the structure, which DFT may not use (52 atoms): 35 s on 4 vCPUs (AMD EPYC).", "r²SCAN+rVV10 single point, 2 runs (52 atoms, 18 k-points, spin-polarised): 9 to 11 s each on 16 vCPUs (AMD EPYC).", "r²SCAN+rVV10 relaxation, 5 runs (52 atoms): from 15 s (18 k-points, 12 steps) to 55 s (18 k-points, 14 steps) on 16 vCPUs, summing to 2.4 min.", "r²SCAN+rVV10 single point with band energies, 2 runs (52 atoms, 18 k-points): 12 s (bands at 15 k-points) and 29 s (bands at 81 k-points) on 16 vCPUs (Intel Xeon).", "Together these used 56 vCPU-minutes."]}}